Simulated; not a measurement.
{"formula": "VPd3Pt4", "space_group": "I4/mmm", "property": "relaxed structure and formation energy", "method": {"name": "r²SCAN", "program": "dft", "known_error": "On magnetic metals in our tests, it missed measured formation enthalpies by 0.08 eV per atom and volumes by 2% on average. Its competing phases and elements may have used any of our builds. Put on one zero, their energies agreed within 0.13 meV per atom in nine of ten, but about one magnetic run in fifty ended in another state."}, "notes": ["A learned potential took the relaxation's first steps, and DFT finished it. No distortion of lower symmetry was looked for, except any that an order of spins or orbitals brings, so the crystal may be unstable against one.", "The values with spin–orbit coupling rest on a further run, with no atom moved and the spins started along c. All the others leave it out.", "The hull is built from a list of measured and predicted phases of these elements, in the same method. Most of those were relaxed by a learned potential and then loosely by DFT, which in a few left the potential's cell as it was.", "In our tests the cohesive energies of 22 transition metals missed by 0.4 eV per atom on average, and a compound carries its elements' errors in proportion.", "The states at the Fermi level are averaged over about 0.1 eV.", "A label such as Pd1 counts that element's sites, in the structure's order.", "The formation energy is relative to bcc V, fcc Pd (ferromagnetic in r²SCAN, unlike the real metal; the moments lower that metal by about 10 meV per Pd atom) and fcc Pt.", "r²SCAN can give a metal moments that are too large, or that the real one lacks, and can choose the wrong order."], "structure": {"cell": {"a": 3.896, "c": 15.641}, "sites": [["V", "2a", 0, 0, 0], ["Pd", "2b", 0, 0, 0.5], ["Pd", "4e", 0, 0, 0.2517], ["Pt", "8g", 0, 0.5, 0.1196]], "relaxed_in": "r²SCAN", "before_relaxation": {"source": "a calculated one from the Alexandria database", "space_group": "I4/mmm", "cell": {"a": 3.935, "c": 15.682}, "sites": [["V", "2a", 0, 0, 0], ["Pd", "2b", 0, 0, 0.5], ["Pd", "4e", 0, 0, 0.2516], ["Pt", "8g", 0, 0.5, 0.1191]]}}, "values": {"formation_energy_eV_per_atom": -0.283, "energy_above_hull_meV_per_atom": 9, "cohesive_energy_eV_per_atom": 5.24, "band_gap_eV": 0.0, "states_at_fermi_level_per_eV_per_atom": 1.23, "unenhanced_sommerfeld_coefficient_mJ_per_K2_per_mol_of_atoms": 2.9, "density_g_per_cm3": 16.1, "volume_Å3_per_atom": 14.84, "magnetic_order": "antiferromagnetic", "kind_of_order_is_decided_in_this_method": true, "net_moment_μB_per_formula_unit": 0.0, "formation_energy_with_spin_orbit_eV_per_atom": -0.278, "band_gap_with_spin_orbit_eV": 0.0, "states_at_fermi_level_with_spin_orbit_per_eV_per_atom": 1.19, "dimensions_of_bonding": 3, "is_polar": false, "nearest_neighbours_Å": {"Pd–Pt": 2.7, "V–Pt": 2.7, "Pd–Pd": 2.76}, "neighbours": {"V": "8 Pt at 2.70 Å and 4 Pd at 2.75 Å [cuboctahedron]", "Pd1": "8 Pt at 2.70 Å and 4 V at 2.75 Å [cuboctahedron]", "Pd2": "4 Pd at 2.76 Å and 8 Pt (4 at 2.80 and 4 at 2.84 Å) [cuboctahedron]", "Pt": "2 V at 2.70 Å, 6 Pd (2 at 2.70, 2 at 2.80 and 2 at 2.84 Å) and 4 Pt at 2.75 Å [cuboctahedron]"}, "shortest_distances_of_other_pairs_Å": {"V–V": 3.9}, "lowest_mixture_of_other_formulas": [{"formula": "VPd4Pt3", "space_group": "Immm", "share_of_atoms": 0.5, "formation_energy_eV_per_atom": -0.276, "structure_is_from": "Alexandria"}, {"formula": "VPd5Pt6", "space_group": "Cmmm", "share_of_atoms": 0.25, "formation_energy_eV_per_atom": -0.221, "structure_is_by_analogy": true}, {"formula": "V2PdPt9", "space_group": "P4/mmm", "share_of_atoms": 0.25, "formation_energy_eV_per_atom": -0.394, "structure_is_from": "Alexandria"}], "energy_above_that_mixture_meV_per_atom": 9}, "notes_on_the_results": {"notes": ["Another structure of this formula, one built by analogy with a form of Pd₃Pt₄Cu, in space group C2/m, lies 8 meV per atom below the crystal. That structure has a formation energy of −0.291 eV per atom and 14.7 Å³ per atom, and is listed with 8 atoms in its primitive cell. On its own mesh of k-points, that structure's gap is zero in r²SCAN."]}, "run_times": {"relaxation_and_ground_state": ["The learned potential PET-OMat, first guess at the structure, which DFT may not use (8 atoms): 7 s on 4 vCPUs (Intel Xeon).", "r²SCAN single point, 9 runs: from 6 s (8 atoms, 243 k-points, light settings) to 32 s (8 atoms, 800 k-points, spin-polarised) on 4 vCPUs (AMD EPYC), summing to 2.7 min.", "r²SCAN single point, 4 runs (spin-polarised): from 15 s (16 atoms, 200 k-points, light settings) to 2.2 min (32 atoms, 144 k-points, light settings) on 16 vCPUs (AMD EPYC), summing to 4.0 min.", "r²SCAN relaxation, 2 runs (spin-polarised, 5 steps): 16 s (8 atoms, 400 k-points) and 77 s (16 atoms, 160 k-points) on 16 vCPUs.", "r²SCAN relaxation (8 atoms, 400 k-points, 4 steps): 17 s on 4 vCPUs (AMD EPYC).", "r²SCAN relaxation (16 atoms, 160 k-points, spin-polarised, 6 steps): 3.4 min on 16 vCPUs (AMD EPYC).", "r²SCAN single point with band energies (16 atoms, 400 k-points, bands at 168 k-points, spin-polarised): 59 s on 16 vCPUs (AMD EPYC).", "r²SCAN single point with density of states (16 atoms, 100 k-points, 800-point k-mesh for the density of states, spin-polarised): 44 s on 16 vCPUs (AMD EPYC).", "r²SCAN+SOC single point with density of states (16 atoms, 100 k-points, 800-point k-mesh for the density of states): 2.4 min on 16 vCPUs (AMD EPYC).", "Together these used 3.7 vCPU-hours."]}}